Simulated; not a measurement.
{"formula": "RhPd3Pt4", "space_group": "I4/mmm", "property": "magnetocrystalline anisotropy and orbital moments", "method": {"name": "r²SCAN with spin–orbit coupling, in the projected form, by second variation, summed by tetrahedra, without the spins' canting", "program": "dft", "known_error": "On 20 ferromagnetic metals in our tests, given their measured structures and orders, it had the measured easy direction for 16 and the anisotropy constant within a factor of two for 10, but another order can reverse its sign. r²SCAN has no unique form for spins that can tilt. On 60 random magnets with small cells, in the DFT code but with smearing, older PAW data and coarser k-meshes, the spin–orbit part in its multicollinear form, which we trust less, differed from the projected form's by a median of 21%, and had the other sign for 6."}, "notes": ["The anisotropy field is 2K/M, the magnetic hardness is √(K/μ₀M²), and the bound on the energy product is for a coercivity as large as that field.", "With so heavy an element, second variation can be a third off a self-consistent result.", "The anisotropy is for 0 K, and includes the dipolar energy. We haven't tested the orbital moments against measurements.", "An element's sites are numbered as they come in the structure.", "The remaining notes are on the crystal's structure and ground state.", "The magnetic orders were compared without spin–orbit coupling, which is strong on Rh, and can change which is lowest.", "r²SCAN can give a metal moments that are too large, or that the real one lacks, and can choose the wrong order."], "values": {"anisotropy_constant_MJ_per_m3": 7.36, "anisotropy_energy_meV_per_magnetic_atom": 2.8, "easy_axis": "c", "direction_is_clear_of_the_k_point_error": true, "anisotropy_field_T": 48, "magnetic_hardness_parameter": 7.84, "bound_on_the_energy_product_kJ_per_m3": 30, "spin_magnetisation_T": 0.39, "orbital_moments_μB": {"spins along c": {"Rh": 0.069, "Pd1": 0.006, "Pd2": 0.017, "Pt": 0.101}, "spins along a": {"Rh": 0.051, "Pd1": -0.011, "Pd2": -0.008, "Pt": 0.128}}}, "structure": {"cell": {"a": 3.901, "c": 15.739}, "sites": [["Rh", "2a", 0, 0, 0], ["Pd", "2b", 0, 0, 0.5], ["Pd", "4e", 0, 0, 0.2498], ["Pt", "8g", 0, 0.5, 0.123]], "relaxed_in": "r²SCAN", "starting_structure": "a calculated one from the Alexandria database"}, "ground_state": {"method": "r²SCAN", "program": "dft", "energy_above_hull_meV_per_atom": 15, "magnetic_order": "ferromagnetic"}, "notes_on_the_results": {"notes": ["Spin–orbit coupling is added to the collinear state by second variation. In r²SCAN the spin moments within atomic spheres are Rh 1.10, Pd1 0.55, Pd2 0.39, Pt 0.42 μB. The magnetic atoms are taken to be those of Rh and Pd1.", "The easy axis is c. Spins at right angles to it, along a, cost 2.75 meV per magnetic atom more, so K = 7.36 MJ/m³, to within about 0.58 from the k-points and how they are summed.", "In meV per magnetic atom, the energy along a less that along c is made of +2.32 from spin–orbit coupling in second variation with smearing, +0.44 from removing the smearing and +0.00 from the dipolar fields between the atoms (without a sample's shape). Half the change in each element's spin–orbit energy is Rh −0.90, Pd +0.03, Pt +1.85. That splits what two elements cause together equally between them, and would add up to the first part if second order were exact. Here the shares add up to +0.97, which is far from it, so they are at best a rough guide to which element causes the anisotropy.", "Orbital moments are means over a site's atoms, projected on orthogonalised (Löwdin) atomic orbitals, in second variation, and positive where parallel to the atom's spin.", "The dipolar part is summed over the spin density of the run without spin–orbit coupling. It leaves out each atom's field on itself, taking an atom to be all the points that lie nearest to it.", "In its projected form, r²SCAN sees the spin density only along the direction that is being tested, so a tilt of the spins away from that direction has no exchange field. Symmetry lets the spins cant when they lie along some of these directions. The projected form leaves out the energy of that canting, which can exceed the whole anisotropy, and reverse its sign.", "The moments in this calculation differ from the ground state's by up to 0.24 μB, so it may be in another electronic state, with another anisotropy.", "By the DFT code's own check, second variation's spin–orbit part may be off even in sign, through terms of higher order in the coupling or too coarse a k-mesh.", "The finest k-mesh has 13,824 points. The directions' energies are summed on it by tetrahedra, which have no smearing but converge more slowly with the k-mesh. The density, the spin and orbital moments and the elements' shares have a Gaussian smearing of 0.1 eV. The PAW data and the cutoff, of 627 eV, are the defaults of the DFT code.", "The remaining notes are on the crystal's structure and ground state.", "Spin–orbit coupling takes the ground state's largest spin moment from 0.76 to 0.39 μB."]}, "run_times": {"this_property": ["r²SCAN single point (8 atoms, 512 k-points, spin-polarised): 58 s on 4 vCPUs (Intel Xeon).", "NumPy and SciPy, dipolar sum over the spin density: 6 s on 4 vCPUs (Intel Xeon).", "r²SCAN single point with force-theorem magnetic anisotropy, continued from the converged state, 3 runs (8 atoms, 512 k-points, spin-polarised): from 4.0 min to 19 min (13,824-point k-mesh for the non-self-consistent bands) on 4 vCPUs (Intel Xeon), summing to 35 min.", "Together these used 2.4 vCPU-hours."]}}